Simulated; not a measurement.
{"material": "amorphous Sn₆₉Zn₁₂Ga₁₀Al₉ oxide", "family": "amorphous oxide semiconductors", "design": {"base": "Sn", "second": "Zn", "second_percent": 12, "third": "Ga", "third_percent": 10, "fourth": "Al", "fourth_percent": 9}, "nominal_atomic_percent": {"Al": 3.23, "Ga": 3.59, "O": 64.09, "Sn": 24.78, "Zn": 4.31}, "method": "One cell of this glass, which learned potentials quenched from the melt and DFT then relaxed. One cell's values scatter about the glass's. Springs kept the hot anions from pairing. So fast a quench leaves more disorder than a real glass has, and the composition may really crystallise or unmix. VASP then calculated the cells in r²SCAN+rVV10 at one k-point, without spin. A cell counts as relaxed if no force is over 0.15 eV/Å. A learned potential proposes how the ions follow a strain or a field, and directions in which it slides are pinned. That can leave one cell's modulus a fifth too high. The moduli are Voigt's averages, an upper bound. Neighbours are counted within 1.32 times the cation's usual distance to its three nearest anions, and their means are over the cations. The mean bond length averages each kind of bond's median. The formation energy is from the elements' crystals and molecules, whose runs had their own cutoff and k-meshes, with no correction. The electrons' responses are plain r²SCAN's. ε∞ is from our DFT code, by perturbation theory on a 3×3×3 mesh, with the cells as VASP had relaxed them. The ions' part of κ is VASP's, with Born charges from a finite field at one k-point. The spectrum is VASP's, of independent electrons on a 3×3×3 mesh, with the empty bands raised by HSE06's shift. Tauc's line is fitted where α is 30,000 to 200,000 per cm, and no gap is given where it ends well below the cells' lowest transitions. The index is at 633 nm, from our DFT code's ε∞, with that spectrum's dispersion.", "check_against_measurements": {"summary": "Against measurements on dense films and bulk glasses of oxides and oxynitrides, this method's mean error, and its root-mean-square error in a change, were: density 1% low and 5% (45 cases); Young's modulus 18% low and 21% (29 cases); index 1% high and 3% (34 cases); dielectric constant κ 3% low and 37% (76 cases); Tauc gap 13% low and 23% (31 cases, and 1 with no value). Over amorphous materials of all sorts, they were 1% high and 2% for 50 bond lengths, and 1% high and 13% for 53 coordination numbers. No formation energy or thermal conductivity was compared. Those cases had ε∞ from VASP's finite field at one k-point, so the index and κ with our DFT code's ε∞ haven't been compared with measurements.", "properties": {"density": {"bar": "met", "least_change_taken_as_resolved": "12%"}, "Young's modulus": {"bar": "missed, with an error in a change of 21% (23% among films), against a bar of 11% and 64% for predicting no change", "least_change_taken_as_resolved": "26%"}, "refractive index": {"bar": "missed, with an error in a change of 4.1% among films, against a bar of 3.5% and 19% for predicting no change", "least_change_taken_as_resolved": "7%"}, "dielectric constant κ": {"bar": "missed, with an error in a change of 37% (45% among films), against a bar of 15% and 90% for predicting no change", "least_change_taken_as_resolved": "57%"}, "mean bond length": {"bar": "missed, with an error in a change of 2.7% among films, against a bar of 2% and 22% for predicting no change", "least_change_taken_as_resolved": "4%"}, "mean coordination number": {"bar": "missed, with an error in a change of 13% (15% among films), against a bar of 10% and 69% for predicting no change", "least_change_taken_as_resolved": "17%"}}}, "atoms_in_the_cell": {"Al": 3, "Ga": 5, "O": 64, "Sn": 24, "Zn": 4}, "density_g_per_cm3": 6.008, "youngs_modulus_gpa": 110.334, "mean_coordination": 5.472, "mean_bond_length_angstrom": 2.022, "formation_energy_ev_per_atom": -1.851, "static_dielectric_constant": 12.936, "refractive_index": 2.073, "bulk_modulus_gpa": 112.288, "shear_modulus_gpa": 41.286, "electronic_dielectric_constant": 4.083, "hse06_gap_between_levels_at_gamma_ev": 2.226, "failures": [], "structure_from_the_learned_potential": {"cubic_cell_side_angstrom": 10.817, "positions_angstrom": {"Al": [[4.595, 1.212, 8.603], [10.002, 4.299, 9.004], [3.33, 8.322, 6.695]], "Ga": [[7.37, 2.521, 9.772], [2.821, 5.624, 6.512], [10.65, 2.654, 6.463], [0.476, 9.569, 5.885], [6.735, 9.772, 8.886]], "O": [[1.622, 0.092, 2.159], [1.809, 5.505, 8.09], [3.422, 7.527, 0.209], [9.876, 4.234, 7.163], [8.13, 4.266, 4.361], [5.256, 5.921, 9.775], [6.819, 4.862, 6.949], [8.534, 7.578, 2.448], [7.256, 10.268, 1.633], [2.176, 10.151, 10.636], [4.187, 6.71, 7.222], [7.533, 2.442, 0.879], [2.228, 9.899, 6.777], [0.939, 0.442, 5.114], [4.488, 0.022, 1.185], [5.809, 2.545, 8.754], [3.237, 1.823, 9.615], [10.021, 0.48, 0.245], [4.578, 8.886, 5.572], [4.264, 1.535, 6.914], [2.717, 2.135, 4.003], [8.674, 9.466, 8.771], [8.662, 6.353, 7.907], [2.841, 7.595, 3.196], [5.335, 1.258, 3.787], [0.495, 5.183, 2.143], [6.866, 10.35, 6.947], [5.133, 3.896, 4.931], [7.528, 0.665, 9.531], [0.129, 8.554, 7.531], [0.174, 8.397, 4.433], [3.439, 5.026, 2.15], [6.146, 8.736, 10.391], [7.453, 4.545, 9.944], [7.947, 7.349, 5.292], [9.388, 9.914, 5.549], [9.829, 10.22, 2.618], [0.622, 3.51, 9.753], [8.782, 4.906, 1.692], [10.182, 2.356, 2.172], [4.921, 10.412, 8.994], [1.541, 2.584, 7.062], [0.202, 8.676, 10.144], [0.406, 7.77, 1.827], [2.998, 8.344, 8.587], [2.074, 7.299, 5.894], [5.73, 3.693, 2.432], [2.346, 5.007, 4.784], [8.513, 7.387, 10.702], [7.11, 9.742, 4.33], [10.746, 2.898, 4.603], [6.97, 2.262, 5.912], [5.432, 8.494, 2.431], [1.853, 2.553, 1.345], [3.01, 4.688, 10.238], [6.507, 7.977, 7.905], [9.38, 1.365, 6.937], [8.154, 1.449, 3.716], [3.811, 4.159, 7.421], [6.111, 6.318, 1.511], [9.182, 2.688, 9.36], [0.539, 0.529, 8.671], [10.332, 5.871, 9.891], [10.275, 5.759, 4.591]], "Sn": [[8.639, 0.903, 1.773], [2.892, 1.011, 0.678], [6.708, 6.081, 8.563], [0.429, 9.637, 1.12], [3.413, 6.427, 9.228], [9.043, 8.738, 3.96], [5.462, 3.24, 6.855], [9.42, 0.565, 8.9], [1.459, 9.6, 8.741], [0.905, 1.484, 3.431], [8.643, 5.492, 5.987], [6.64, 2.813, 3.978], [4.155, 6.923, 1.931], [1.308, 6.761, 4.096], [7.091, 8.161, 1.156], [6.431, 8.596, 6.003], [2.324, 3.527, 8.687], [6.892, 4.525, 1.057], [9.888, 4.187, 3.297], [9.956, 6.463, 1.03], [5.618, 10.432, 2.846], [9.683, 7.749, 8.933], [8.011, 0.545, 5.672], [3.592, 3.845, 3.703]], "Zn": [[1.934, 4.507, 0.946], [0.065, 2.293, 0.258], [2.578, 1.072, 6.114], [4.244, 9.272, 10.458]]}}, "structure_relaxed_by_dft": {"cubic_cell_side_angstrom": 10.805, "positions_angstrom": {"Al": [[4.584, 1.212, 8.593], [10.007, 4.294, 8.992], [3.332, 8.311, 6.678]], "Ga": [[7.36, 2.526, 9.763], [2.819, 5.614, 6.494], [10.649, 2.64, 6.453], [0.486, 9.549, 5.874], [6.725, 9.766, 8.875]], "O": [[1.626, 0.081, 2.166], [1.804, 5.506, 8.088], [3.393, 7.512, 0.214], [9.871, 4.231, 7.156], [8.116, 4.259, 4.358], [5.246, 5.904, 9.763], [6.81, 4.862, 6.933], [8.529, 7.564, 2.444], [7.238, 10.259, 1.636], [2.179, 10.141, 10.624], [4.196, 6.704, 7.206], [7.515, 2.441, 0.889], [2.24, 9.889, 6.766], [0.914, 0.453, 5.112], [4.5, 0.049, 1.191], [5.793, 2.549, 8.75], [3.232, 1.826, 9.611], [10.014, 0.47, 0.243], [4.572, 8.875, 5.543], [4.268, 1.535, 6.899], [2.719, 2.127, 4.022], [8.672, 9.456, 8.762], [8.654, 6.358, 7.89], [2.847, 7.586, 3.207], [5.325, 1.264, 3.79], [0.495, 5.176, 2.153], [6.846, 10.342, 6.932], [5.126, 3.907, 4.925], [7.513, 0.664, 9.528], [0.133, 8.536, 7.523], [0.176, 8.382, 4.416], [3.435, 5.025, 2.139], [6.134, 8.712, 10.376], [7.442, 4.547, 9.933], [7.932, 7.329, 5.278], [9.378, 9.899, 5.554], [9.807, 10.194, 2.606], [0.636, 3.506, 9.749], [8.765, 4.906, 1.694], [10.165, 2.354, 2.169], [4.9, 10.398, 8.982], [1.554, 2.575, 7.062], [0.207, 8.663, 10.136], [0.418, 7.752, 1.822], [2.991, 8.325, 8.568], [2.068, 7.295, 5.883], [5.709, 3.683, 2.426], [2.352, 4.996, 4.759], [8.501, 7.388, 10.688], [7.104, 9.73, 4.319], [10.749, 2.909, 4.593], [6.961, 2.259, 5.909], [5.416, 8.483, 2.44], [1.861, 2.55, 1.371], [3.019, 4.674, 10.231], [6.498, 7.975, 7.89], [9.366, 1.361, 6.937], [8.144, 1.448, 3.711], [3.813, 4.162, 7.414], [6.104, 6.312, 1.515], [9.186, 2.688, 9.366], [0.546, 0.523, 8.656], [10.318, 5.86, 9.883], [10.259, 5.754, 4.594]], "Sn": [[8.625, 0.899, 1.767], [2.892, 1.01, 0.678], [6.693, 6.081, 8.543], [0.431, 9.623, 1.126], [3.407, 6.418, 9.222], [9.033, 8.722, 3.96], [5.457, 3.238, 6.843], [9.412, 0.567, 8.892], [1.463, 9.587, 8.728], [0.912, 1.486, 3.425], [8.637, 5.489, 5.98], [6.633, 2.814, 3.976], [4.148, 6.915, 1.932], [1.305, 6.748, 4.086], [7.08, 8.156, 1.16], [6.423, 8.587, 5.988], [2.332, 3.524, 8.681], [6.88, 4.523, 1.058], [9.87, 4.183, 3.293], [9.941, 6.457, 1.029], [5.606, 10.417, 2.857], [9.673, 7.74, 8.925], [8.004, 0.545, 5.665], [3.599, 3.831, 3.68]], "Zn": [[1.918, 4.507, 0.937], [0.05, 2.301, 0.261], [2.581, 1.067, 6.095], [4.234, 9.257, 10.446]]}}, "run_times": ["r²SCAN response to a field in our DFT code, 4 runs (98 to 103 atoms): 27 to 33 s each on one H100."]}